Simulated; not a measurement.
{"formula": "LiSr3AuO6", "space_group": "R-3c", "property": "Mössbauer parameters", "of": {"nucleus": "197Au"}, "method": {"name": "r²SCAN", "program": "dft", "known_error": "Those of linear gold(I) were 11 to 38% too small, and those of square-planar gold(III) up to 1.9 mm/s off, most of all where the measured one is near zero."}, "notes": ["Spin–orbit coupling is left out, which can move the gradients at and beside Au. In our tests it moved some heavy elements' by next to nothing, and Bi's in Bi₂Se₃ by over half.", "The remaining notes are on the crystal's structure and ground state.", "In our tests on compounds of Rh, Ir, Pd, Pt or Au with oxygen or a halogen, the gap in r²SCAN was typically 30 to 50% narrower than HSE06's, which may itself be too wide."], "values": {"sites": {"Au": {"isomer_shift_mm_per_s": null, "quadrupole_splitting_mm_per_s": -0.14, "Vzz_1e21_V_per_m2": -1.32, "asymmetry": 0, "Vzz_axis": "along c"}}}, "structure": {"cell": {"a": 9.657, "c": 11.214}, "sites": [["Li", "6a", 0, 0, 0.25], ["Sr", "18e", 0.3597, 0, 0.25], ["Au", "6b", 0, 0, 0], ["O", "36f", 0.0225, 0.1768, 0.3927]], "relaxed_in": "r²SCAN", "starting_structure": "a calculated one from the Open Quantum Materials Database"}, "ground_state": {"method": "r²SCAN", "program": "dft", "energy_above_hull_meV_per_atom": 0, "magnetic_order": "none"}, "notes_on_the_results": {"notes": ["The parameters are for atoms at rest. Velocities are for the γ ray of 77.3 keV. The splitting has the sign of eQVzz, for the ground level's tabulated quadrupole moment Q of +547 mb (Stone, IAEA, INDC(NDS)-0833, 2021).", "At Au the isomer shift comes out as +1.75 mm/s.", "By Löwdin's projections in the DFT code, Au's d orbitals hold 8.59 electrons, and dxy + dx²−y² − (dxz + dyz)/2 − dz² is +0.04, with z along the axis of Vzz. These counts move charge from anions to cations, so they compare only between sites with like neighbours, and to about 0.03 electron. A positive imbalance makes Vzz more positive, but uneven p orbitals, which aren't counted, often outweigh it.", "The isomer shift is against a source in Pt, from the density at the nucleus by a straight line that is fitted to the measured shifts of 12 sites. It misses those by nearly a fifth of their range, so the shift isn't given as a value."]}, "run_times": {"this_property": ["r²SCAN single point with electric field gradients (22 atoms, 128 k-points): 34 s on 4 vCPUs (Intel Xeon).", "r²SCAN single point (22 atoms, 128 k-points): 32 s on 4 vCPUs (Intel Xeon).", "Together these used 4.4 vCPU-minutes."]}}